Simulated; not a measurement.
{"formula": "Bi8Se7", "space_group": "P-3m1", "property": "Seebeck coefficient against doping and temperature", "of": {"carriers": "holes"}, "method": {"name": "Boltzmann equation at a constant relaxation time, on HSE06's bands without spin–orbit coupling, as our own script fitted them to its levels and r²SCAN's", "program": "The DFT code and BoltzTraP2 26.3.1", "known_error": "In our tests on five undoped semimetals at 300 K, it had the wrong sign in two, and missed the measured coefficients by 8 to 79 μV/K, while it gave another, Fe₂VAl, a false gap of about 1 eV. In later tests with the DFT code on ScAs and WSi₂, whose bands overlap by over 1 eV, it had the right signs, and missed their small coefficients by up to 7 μV/K. Our only test on a doped crystal whose bands overlap by over 0.1 eV in r²SCAN was Cu₃SbSe₄, which is really a semiconductor, and there it missed measured coefficients by up to 370 μV/K. Those tests were with spin–orbit coupling."}, "notes": ["BoltzTraP2 interpolated the bands from 12 k-points that symmetry leaves distinct, and misses further points near the edges by about 29 meV.", "Each mass is that of one parabolic band with as many holes and the same conductivity or Seebeck coefficient. Those are of the holes alone, and count the undoped crystal's own among them.", "While one sign of carrier conducts, the coefficient depends on how the relaxation time changes with energy, and not on its length. The second set of values has scattering in proportion to the density of states, which in doped crystals missed measurements by more, nearly always falling short, and sometimes had the wrong sign.", "Doping only moves the Fermi level in the static crystal's bands, which is crude at 10²¹ per cm³. Phonon drag and polarons are left out, and whether the crystal can be so doped or so heated isn't calculated."], "caution": "Some of these results are doubtful; see the notes after them.", "values": {"seebeck_coefficient_microvolt_per_K": null}, "structure": {"cell": {"a": 4.237, "c": 87.811}, "sites": [["Bi", "2c", 0, 0, 0.0685], ["Bi", "2c", 0, 0, 0.1356], ["Bi", "2c", 0, 0, 0.3333], ["Bi", "2c", 0, 0, 0.4004], ["Bi", "2d", "1/3", "2/3", 0.0213], ["Bi", "2d", "1/3", "2/3", 0.0883], ["Bi", "2d", "1/3", "2/3", 0.2861], ["Bi", "2d", "1/3", "2/3", 0.3532], ["Bi", "2d", "1/3", "2/3", 0.4901], ["Bi", "2d", "1/3", "2/3", 0.5571], ["Bi", "2d", "1/3", "2/3", 0.7567], ["Bi", "2d", "1/3", "2/3", 0.8216], ["Se", "1a", 0, 0, 0], ["Se", "2c", 0, 0, 0.1954], ["Se", "2c", 0, 0, 0.265], ["Se", "2c", 0, 0, 0.4603], ["Se", "2d", "1/3", "2/3", 0.1567], ["Se", "2d", "1/3", "2/3", 0.2263], ["Se", "2d", "1/3", "2/3", 0.4217], ["Se", "2d", "1/3", "2/3", 0.6169], ["Se", "2d", "1/3", "2/3", 0.6964], ["Se", "2d", "1/3", "2/3", 0.8819], ["Se", "2d", "1/3", "2/3", 0.9614]], "relaxed_in": "r²SCAN+rVV10", "starting_structure": "a calculated one from the Materials Project"}, "ground_state": {"method": "r²SCAN+rVV10", "program": "dft", "energy_above_hull_meV_per_atom": 6, "magnetic_order": "none"}, "notes_on_the_results": {"notes": ["The fit to HSE06's levels misses by more than our check allows. The interpolation misses further points near the edges by about 29 meV, which is more than our check allows. So the figures are only a guide, and aren't counted as this crystal's values.", "The bands are r²SCAN's, corrected by a fit to HSE06's own levels at 12 k-points. Near the edges the fit misses a point that is left out of it by about 60 meV, on average.", "The bands have next to no gap or overlap, against next to no gap or overlap in r²SCAN. A narrow gap or an overlap can change much with the method, and these results with it. HSE06 was made self-consistent on a thin k-mesh, which can widen a narrow gap by about 0.05 eV.", "Within 0.3 eV of their top, the valence bands have maxima at A (one valley, shared by 6 bands), at A (one valley, shared by 2 bands, 0.05 eV lower), at a point near k = (0.05, 0, 0.5) (one valley, 0.27 eV lower) and at A (one valley, 0.29 eV lower). Here k is in the reciprocal axes of the conventional cell. Valleys with a barrier of under 15 meV between them count as one.", "These bands leave out spin–orbit coupling, which in so large a cell could need more than the 108 GiB of memory that we gave a run. It would change the coefficient wherever it splits or moves a band's edge, and may well split the holes', which several bands share. In the DFT code's r²SCAN, the bands have an overlap of 0.48 eV with it, and an overlap of 0.12 eV without.", "If the real crystal has a gap, even HSE06 may leave it too narrow or closed, since the structure was relaxed without one, which can move the bonds that set it.", "The undoped crystal's own electrons and holes change the coefficient by 10 μV/K or more up to 10²⁰ per cm³ at 300 K, up to 10²⁰ at 600 K and up to 10²⁰ at 900 K, and the second set's often at heavier doping and lower temperature too. Those values hang on the gap, and on giving electrons and holes the same relaxation time.", "The undoped values hang on the gap, and the coefficient above all on the assumption that electrons and holes have the same relaxation time. At 300, 600 and 900 K the two sets disagree even in its sign, so the bands alone don't settle it.", "The values without an axis are for grains of all orientations side by side. It can conduct under 5% as well along c as it does at best, so the coefficient there is of little use, and a few carriers of the other sign can set it.", "The highest power factor is sought among the dopings of 10¹⁷ to 10²¹ per cm³ that give the coefficient the carriers' own sign, and leave the Fermi level within 0.5 eV of the gap. At 900 K its coefficient is under 100 μV/K in size, so the carriers' own conduction of heat would leave a poor thermoelectric.", "The remaining notes are on the crystal's structure and ground state.", "The ground state's bands, in r²SCAN+rVV10, touch or overlap only slightly, and that functional can close a real gap."]}, "run_times": {"this_property": ["r²SCAN single point (45 atoms, 27 k-points): 17 s on 16 vCPUs (Intel Xeon 6975P-C).", "r²SCAN single point (45 atoms, 144 k-points): 84 s on 16 vCPUs (Intel Xeon).", "r²SCAN single point with band energies, 6 runs (45 atoms): from 51 s (100 k-points, bands at 4 k-points) to 2.2 min (81 k-points, bands at 21 k-points) on 16 vCPUs, summing to 9.8 min.", "Gaussian-process model of a hybrid's correction to the bands, 2 runs: 1 s each on 4 vCPUs (AMD EPYC).", "HSE06 single point with band energies, 2 runs (45 atoms, 16 k-points, bands at 4 k-points, light settings): 2.5 to 3.5 min each on 32 vCPUs (Intel Xeon).", "BoltzTraP2, band interpolation and Boltzmann transport (45 atoms, 38 bands, 12 irreducible k-points): 3 s on 4 vCPUs (AMD EPYC).", "BoltzTraP2, band interpolation and search for valleys (45 atoms, 38 bands, 12 irreducible k-points): 2 s on 4 vCPUs (AMD EPYC).", "Together these used 6.3 vCPU-hours."]}}